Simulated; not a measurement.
{"formula": "CsNaZnCl4", "space_group": "P2_1/m", "property": "effective masses", "method": {"name": "r²SCAN+rVV10 without spin–orbit coupling or phonons, as the bare bands' conductivity masses, averaged over each edge's carriers at 300 K", "program": "The DFT code and BoltzTraP2 26.3.1", "known_error": "In our tests against HSE06 with spin–orbit coupling, r²SCAN's mean masses were 8% off for the electrons of 12 semiconductors and 13% off for the holes of nine, which were mostly too light."}, "notes": ["A carrier's mass is the harmonic mean over directions.", "The distance to the next band is the least at one k-point, among the states within 0.1 eV of the edge.", "Values are capped at 50 mₑ. A heavier mass is only rough, and the interpolation's noise can make it far too light.", "The remaining notes are on the crystal's structure and ground state.", "The gap of a halide in r²SCAN+rVV10 is typically 25 to 35% too narrow, by our tests."], "values": {"electron_mass_mₑ": 0.44, "electron_density_of_states_mass_mₑ": 0.43, "effective_density_of_conduction_states_at_300_K_per_cm3": 7.1e+18, "conduction_bottom_at": "Γ", "distance_to_the_next_conduction_band_eV": 1.25, "hole_mass_mₑ": 2.2, "hole_masses_by_direction_mₑ": {"along b": 0.77, "at 7° from the normal to the bc plane": 18, "at 7° from c": "over 50"}, "hole_density_of_states_mass_mₑ": 4.3, "effective_density_of_valence_states_at_300_K_per_cm3": 2.3e+20, "valence_top_at": "Γ", "distance_to_the_next_valence_band_eV": 0.11}, "structure": {"cell": {"a": 6.437, "b": 7.005, "c": 9.237, "beta": 109.88}, "sites": [["Cs", "2e", 0.2406, 0.25, 0.4355], ["Na", "2e", 0.2929, 0.25, 0.9576], ["Zn", "2e", 0.7089, 0.25, 0.8256], ["Cl", "2e", 0.8782, 0.25, 0.6478], ["Cl", "2e", 0.9505, 0.25, 0.0646], ["Cl", "4f", 0.4738, -0.0022, 0.7883]], "relaxed_in": "r²SCAN+rVV10", "starting_structure": "a calculated one from the Alexandria database"}, "ground_state": {"method": "r²SCAN+rVV10", "program": "dft", "energy_above_hull_meV_per_atom": 21, "magnetic_order": "none"}, "notes_on_the_results": {"notes": ["Holes, whose edge lies at Γ: 0.77 mₑ along b, 17.8 at 7° from the normal to the bc plane and 54 at 7° from c, with a harmonic mean of 2.17. Their density-of-states mass, with all bands and valleys, is 4.34 mₑ. At the edge's own wavevector, the next band lies 0.19 eV lower. Among the states within 0.1 eV of the edge, that vertical distance falls to about 0.11 eV."]}, "run_times": {"this_property": ["r²SCAN+rVV10 single point with band energies, 5 runs (14 atoms, 24 k-points): from 13 s (bands at 48 k-points) to 36 s (bands at 320 k-points) on 16 vCPUs (Intel Xeon), summing to 1.9 min.", "BoltzTraP2, band interpolation and Boltzmann transport (14 atoms, 6 bands, 500 irreducible k-points): 4 s on 4 vCPUs (AMD EPYC).", "Together these used 30 vCPU-minutes."]}}